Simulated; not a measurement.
{"formula": "BiGaS3", "space_group": "Ama2", "property": "effective masses", "method": {"name": "r²SCAN+rVV10 without spin–orbit coupling or phonons, as the bare bands' conductivity masses, averaged over each edge's carriers at 300 K", "program": "The DFT code and BoltzTraP2 26.3.1", "known_error": "Without spin–orbit coupling, masses in compounds of Tl, Pb, Bi, Po or At can be far off, and in our tests on two lead chalcogenides were about four times the measured ones or more."}, "notes": ["The layers lie in the ac plane.", "A carrier's mass is the harmonic mean over directions.", "The distance to the next band is the least at one k-point, among the states within 0.1 eV of the edge.", "Spin–orbit coupling on its heavy atoms can change the masses markedly.", "Coordinates of k are in the reciprocal axes of the conventional cell.", "The remaining notes are on the crystal's structure and ground state.", "Without spin–orbit coupling, the gap in r²SCAN+rVV10 of a compound of Pb, Bi or Po can be far wider than the real one, as it is in PbTe and Bi₂Te₃.", "With spin–orbit coupling a gap in r²SCAN+rVV10 is usually too narrow, so it needn't be nearer the real one than the gap without."], "caution": "The crystal's structure or ground state is in some doubt; see the notes after the results.", "values": {"electron_mass_mₑ": 0.35, "electron_masses_by_direction_mₑ": {"along a": 0.27, "along b": 0.28, "along c": 0.88}, "electron_mass_within_layers_mₑ": 0.41, "electron_density_of_states_mass_mₑ": 0.38, "effective_density_of_conduction_states_at_300_K_per_cm3": 5.8e+18, "conduction_bottom_at": "zone-boundary point k = (0, 1, 0)", "distance_to_the_next_conduction_band_eV": 0.24, "hole_mass_mₑ": 1.3, "hole_masses_by_direction_mₑ": {"along a": 0.69, "along b": 2.1, "along c": 3.0}, "hole_mass_within_layers_mₑ": 1.1, "hole_density_of_states_mass_mₑ": 2.5, "effective_density_of_valence_states_at_300_K_per_cm3": 1e+20, "valence_top_at": "near k = (0.17, 0, 0)", "distance_to_the_next_valence_band_eV": 0.16}, "structure": {"cell": {"a": 3.872, "b": 21.377, "c": 6.173}, "sites": [["Bi", "4b", 0.25, 0.1625, 0], ["Ga", "4b", 0.25, 0.3874, 0.0495], ["S", "4b", 0.25, 0.0693, 0.7074], ["S", "4b", 0.25, 0.2904, 0.2044], ["S", "4b", 0.25, 0.4103, 0.6973]], "relaxed_in": "r²SCAN+rVV10", "starting_structure": "a calculated one from the Alexandria database"}, "ground_state": {"method": "r²SCAN+rVV10", "program": "dft", "energy_above_hull_meV_per_atom": 43, "magnetic_order": "none"}, "notes_on_the_results": {"notes": ["The remaining notes are on the crystal's structure and ground state.", "Learned potentials relaxed some other structures of this formula and put them higher, and DFT didn't calculate them, so one may still be lower."]}, "run_times": {"this_property": ["r²SCAN+rVV10 single point with band energies, 2 runs (10 atoms, 40 k-points): 8 s (bands at 1 k-point) and 20 s (bands at 49 k-points) on 4 vCPUs (AMD EPYC).", "r²SCAN+rVV10 single point with band energies, 5 runs (10 atoms, 40 k-points): from 9 s (bands at 81 k-points) to 29 s (bands at 320 k-points) on 16 vCPUs (AMD EPYC), summing to 88 s.", "BoltzTraP2, band interpolation and Boltzmann transport (10 atoms, 4 bands, 552 irreducible k-points): 14 s on 4 vCPUs (Intel Xeon).", "Together these used 26 vCPU-minutes."]}}